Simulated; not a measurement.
{"formula": "Co2MnSe6", "space_group": "C2/m", "property": "magnetic moments under pressure", "method": {"name": "r²SCAN+rVV10, from cells of slightly less and more volume with the shape and atoms relaxed, at 0 K", "program": "dft", "known_error": "In our tests of r²SCAN on three strongly magnetic metals, the net moment's fall with pressure was within 12% of the measured one in two of them, but three times too small in YFe₂, and in 29 crystals whose d ln m/d ln V was 1 or more, another meta-GGA found no magnetic order in half, and typically differed by a factor of two in the rest."}, "notes": ["Its molecules, chains or layers are only weakly bound to one another, so the modulus, and any slope per GPa, is rough.", "The remaining notes are on the crystal's structure and ground state.", "Without a U, r²SCAN+rVV10 can turn an insulating sulfide or selenide with moments into a metal, as r²SCAN did GaV₄S₈ in our tests, though most such metals had no gap in HSE06 either.", "r²SCAN+rVV10 can give a metal moments that are too large, or that the real one lacks, and can choose the wrong order."], "caution": "The crystal's structure or ground state is in some doubt; see the notes after the results.", "values": {"log_moment_slope_with_log_volume": 0.36, "hydrostatic_bulk_modulus_GPa": 43.0}, "structure": {"cell": {"a": 11.707, "b": 3.422, "c": 9.711, "beta": 116.36}, "sites": [["Co", "4i", 0.3402, 0, 0.6726], ["Mn", "2a", 0, 0, 0], ["Se", "4i", 0.0062, 0, 0.2562], ["Se", "4i", 0.3167, 0, 0.4191], ["Se", "4i", 0.3336, 0, 0.9124]], "relaxed_in": "r²SCAN+rVV10", "starting_structure": "a calculated one from the Alexandria database"}, "ground_state": {"method": "r²SCAN+rVV10", "program": "dft", "energy_above_hull_meV_per_atom": 58, "magnetic_order": "antiferromagnetic", "kind_of_order_is_decided_in_this_method": false}, "notes_on_the_results": {"notes": ["With 2% less and more volume (steps of 0.02 in ln V), and the shape and atoms relaxed, in the same magnetic order, the pressure changes by +0.94 and −0.78 GPa, which is a bulk modulus of 43.0 GPa. Each 1% of volume changes a by 0.67%, b by 0.17% and c by 0.34%, and the angles too.", "The integral of the spin density's size, which is 0.44 μB per atom, changes by −0.74% when squeezed and by +0.71% when stretched, so d ln m/d ln V is 0.36.", "The remaining notes are on the crystal's structure and ground state.", "The magnetic order is undecided, since the lowest states are too close to rank with confidence.", "A non-collinear magnetic order, of which none was calculated, is likely to be lower.", "In its magnetic order, a distortion shifts atoms by up to 0.03 Å, which is averaged out in the structure that is given."]}, "run_times": {"this_property": ["r²SCAN+rVV10 relaxation in a fixed cell, 11 runs (36 atoms, 144 k-points, spin-polarised): from 2.9 min (3 steps) to 7.2 min (4 steps) on 16 vCPUs, summing to 47 min."]}}